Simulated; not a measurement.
{"formula": "SrGa2S4", "space_group": "Fddd", "property": "relaxed structure and ground state", "method": {"name": "vdW-DF3-opt2", "program": "VASP 6.6.1", "in_general": "The crystal is relaxed with density functional theory in VASP, a plane-wave PAW code, using vdW-DF3-opt2, a nonlocal van der Waals functional, with spin. DFT starts from a learned potential's guess (PET-MAD or PET-OMat) where that lies near the starting structure, and from the starting structure too where the guess goes far. A few collinear magnetic orders are tried wherever a moment survives, and the relaxation keeps the starting symmetry unless such an order lowers it. All this is at 0 K, for perfectly ordered crystals, without zero-point energy, spin–orbit coupling or a Hubbard U. VASP gives the energies, forces and stresses, and our own optimiser moves the atoms and the cell, with the stress corrected for the finite cutoff."}, "structure": {"origin_choice": 2, "cell": {"a": 12.245, "b": 20.486, "c": 20.752}, "sites": [["Sr", "8a", 0.125, 0.125, 0.125], ["Sr", "8b", 0.125, 0.125, 0.625], ["Sr", "16g", 0.125, 0.125, 0.373], ["Ga", "32h", 0.0859, 0.3041, 0.2498], ["Ga", "32h", 0.124, 0.2621, 0.7505], ["S", "32h", 0.0011, -0.0001, 0.9161], ["S", "32h", 0.0013, 0.2504, 0.6664], ["S", "32h", 0.0025, 0.3441, 0.4989], ["S", "32h", 0.0155, 0.08, 0.7511]], "relaxed_in": "vdW-DF3-opt2", "starting_structure": "a calculated one from the Materials Project", "before_relaxation": {"space_group": "Fddd", "origin_choice": 2, "cell": {"a": 12.242, "b": 20.575, "c": 20.993}, "sites": [["Sr", "8a", 0.125, 0.125, 0.125], ["Sr", "8b", 0.125, 0.125, 0.625], ["Sr", "16g", 0.125, 0.125, 0.3733], ["Ga", "32h", 0.0857, 0.3034, 0.2499], ["Ga", "32h", 0.1235, 0.2628, 0.7504], ["S", "32h", 0.001, 0, 0.9179], ["S", "32h", 0.0011, 0.2503, 0.6683], ["S", "32h", 0.0061, 0.3452, 0.499], ["S", "32h", 0.0149, 0.0772, 0.751]]}}, "values": {"volume_Å3_per_atom": 23.24, "density_g_per_cm3": 3.63, "formation_energy_eV_per_atom": -1.24, "band_gap_eV": 2.67, "least_direct_gap_eV": 2.69, "magnetic_order": "none"}, "notes_on_the_results": {"notes": ["Relaxed SrGa₂S₄: space group Fddd, 56 atoms in the primitive cell, 23.24 Å³ per atom, 3.63 g/cm³", "Neighbours: Sr1, Sr2 and Sr3 have 8 S at 3.07 to 3.12 Å. Ga1 and Ga2 have 4 S at 2.26 to 2.32 Å [GaS₄, with angles of 97 to 124°]. S1 and S2 have 2 Ga at 2.31 to 2.32 Å (83° apart) and 2 Sr at 3.09 to 3.12 Å. S3 and S4 have 2 Ga at 2.26 to 2.32 Å (112° apart) and 2 Sr at 3.07 to 3.08 Å. The shortest Ga–Ga distance is 3.06 Å and Sr–Ga 3.83 Å.", "Formation energy: −1.240 eV per atom, from fcc Sr (space group Fm-3m), α-Ga (space group Cmce) and orthorhombic S₈ (space group Fddd).", "Magnetism: no moments survive from a start with parallel spins.", "Band gap (vdW-DF3-opt2): 2.67 eV, indirect, from a point near k = (0, 0.73, 0) to a point near k = (0, 0.33, 0). At their nearest, the two edges' k-points lie 0.12 Å⁻¹ apart. The least direct gap is 2.69 eV, at a point near k = (0, 0.44, 0). Here k is in the reciprocal axes of the conventional cell."]}, "run_times": {"this_calculation": ["The learned potential PET-MAD, first guess at the structure, which DFT may not use (56 atoms): 9 s on 4 vCPUs (AMD EPYC).", "VASP, vdW-DF3-opt2 single point, 2 runs (56 atoms): 8.9 min (16 k-points) and 12 min (4 k-points, spin-polarised, light settings) on 32 vCPUs (AMD EPYC).", "The learned potential PET-OMat, finite-difference Hessian to precondition DFT's relaxation (56 atoms): 13 s on 4 vCPUs (AMD EPYC).", "VASP, vdW-DF3-opt2 relaxation (56 atoms, 4 k-points, 4 steps): 13 min on 32 vCPUs (AMD EPYC).", "VASP, vdW-DF3-opt2 single point with band energies (56 atoms, 2×2×2 k-mesh, bands at 57 k-points): 27 min on 32 vCPUs (AMD EPYC).", "Together these used 33 vCPU-hours."]}}